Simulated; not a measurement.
{"formula": "LaZn2Sn2", "space_group": "I4/mmm", "property": "electric field gradients and quadrupole couplings", "method": {"name": "r²SCAN", "program": "dft", "known_error": "In our tests on 74 crystals, 83 quadrupole couplings of various elements lay typically 10% from the measured ones, and within 25% four times in five, though small ones can be far off."}, "notes": ["The gradients are for atoms at rest. Vzz is the tensor's principal value of largest size. A coupling is the size of eQVzz/h, for the isotope's tabulated quadrupole moment Q (Stone, IAEA, INDC(NDS)-0833, 2021).", "Spin–orbit coupling is left out, which can move the gradients at and beside Sn. In our tests it moved some heavy elements' by next to nothing, and Bi's in Bi₂Se₃ by over half."], "caution": "Some of these results are doubtful; see the notes after them.", "values": {"sites": {"La": {"Vzz_1e21_V_per_m2": 5.33, "asymmetry": 0.0, "Vzz_axis": "along c", "isotope": "139La", "quadrupole_coupling_size_MHz": 26.5, "highest_NQR_line_MHz": 5.68}, "Zn": {"Vzz_1e21_V_per_m2": -1.59, "asymmetry": 0.0, "isotope": "67Zn", "quadrupole_coupling_size_MHz": 4.68, "highest_NQR_line_MHz": 1.4}, "Sn": {"Vzz_1e21_V_per_m2": 13.2, "asymmetry": 0.0}}}, "structure": {"cell": {"a": 4.468, "c": 11.963}, "sites": [["La", "2a", 0, 0, 0], ["Zn", "4d", 0, 0.5, 0.25], ["Sn", "4e", 0, 0, 0.3783]], "relaxed_in": "r²SCAN", "starting_structure": "a calculated one from the Alexandria database"}, "ground_state": {"method": "r²SCAN", "program": "dft", "energy_above_hull_meV_per_atom": 102, "magnetic_order": "none"}, "notes_on_the_results": {"notes": ["At Zn and Sn, a coarser mesh of k-points may change the gradient by up to a quarter, or by 0.04 × 10²¹ V/m² where it is small."]}, "run_times": {"this_property": ["r²SCAN single point with electric field gradients (5 atoms, 3,888 k-points): 12 s on 16 vCPUs (AMD EPYC).", "r²SCAN single point with electric field gradients (5 atoms, 1,600 k-points): 17 s on 4 vCPUs (AMD EPYC).", "Together these used 4.3 vCPU-minutes."]}}